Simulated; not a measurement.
{"formula": "Fe2Al9", "space_group": "P2_1/c", "property": "phonon spectrum", "method": {"name": "harmonic phonons by finite displacements in r²SCAN", "program": "The DFT code for the forces and phonopy 4.13 for the interpolation, with our own scripts for the force constants and sums", "known_error": "In our tests on crystals that r²SCAN makes magnetic metals, the highest optical frequency at Γ, without any longitudinal shift, was typically 4% from the measured one and at worst 19% (12 crystals), but it gave a stable ferromagnet (hcp Co) a large imaginary mode in two programs."}, "notes": ["The force constants are from frozen waves at 8 distinct wavevectors, on a superlattice that is at least 12 Å across.", "The electrons are smeared by 0.15 eV, which weakens any anomaly that comes from the Fermi surface.", "The sums over the modes are given whether or not the crystal survives to each temperature, and leave out anharmonicity, thermal expansion, the electrons' part and the spins' part.", "The k-points can move a metal's low modes far: in our tests a denser mesh raised one by half in one metal, and made a large imaginary one real in another.", "The spectrum is that of this magnetic state, and weak moments that the real metal lacks could hide an instability.", "An instability that the Fermi surface causes between the calculated wavevectors could be missed, as could a weak one to a uniform strain.", "The Debye temperature is that of a Debye spectrum with the same mean frequency, and can lie far from the usual one, which rests on the sound waves.", "The dispersion's lines are in the reciprocal axes of the conventional cell, and run from Γ up to the wave that doubles the primitive cell. A point with * is interpolated, which is least sure for the lowest branches, and can make a real mode imaginary.", "Wavevectors q are in the reciprocal axes of the conventional cell.", "The remaining notes are on the crystal's structure and ground state.", "r²SCAN puts the magnetic metals Cr, Fe and Co too low in energy beside many of their compounds, so one that has been made can seem unstable, most of all where that element is among its competing phases."], "caution": "The crystal's structure or ground state is in some doubt; see the notes after the results.", "values": {"has_imaginary_modes": false, "highest_frequency_cm-1": 451, "optical_frequencies_at_gamma_cm-1": [58, 90, 106, 122, 132, 135, 142, 143, 146, 156, 157, 169, 169, 171, 173, 177, 190, 197, 199, 200, 210, 211, 217, 218, 225, 227, 228, 234, 236, 251, 252, 254, 254, 261, 263, 264, 268, 272, 277, 281, 288, 299, 306, 310, 311, 316, 320, 326, 330, 338, 346, 347, 350, 358, 361, 373, 383, 385, 397, 397, 397, 427, 451], "frequencies_at_zone_boundary_cm-1": {"q = (1/2, 0, 1/2)": [69, 69, 106, 106, 119, 119, 130, 130, 134, 134, 141, 141, 149, 149, 164, 164, 173, 173, 187, 187, 195, 195, 200, 200, 211, 211, 218, 218, 228, 228, 234, 234, 239, 239, 254, 254, 258, 258, 264, 264, 270, 270, 288, 288, 294, 294, 315, 315, 318, 318, 332, 332, 349, 349, 356, 356, 369, 369, 379, 379, 381, 381, 392, 392, 442, 442], "q = (0, 0, 1/2)": [71, 71, 85, 85, 96, 96, 111, 111, 130, 130, 146, 146, 157, 157, 166, 166, 170, 170, 195, 195, 199, 199, 208, 208, 218, 218, 231, 231, 233, 233, 238, 238, 244, 244, 252, 252, 260, 260, 267, 267, 275, 275, 287, 287, 302, 302, 312, 312, 322, 322, 328, 328, 339, 339, 356, 356, 360, 360, 366, 366, 390, 390, 401, 401, 443, 443], "q = (1/2, 1/2, 1/2)": [78, 78, 96, 96, 122, 122, 130, 130, 138, 138, 144, 144, 147, 147, 163, 163, 164, 164, 178, 178, 189, 189, 202, 202, 222, 222, 222, 222, 231, 231, 234, 234, 239, 239, 252, 252, 260, 260, 268, 268, 277, 277, 293, 293, 293, 293, 313, 313, 328, 328, 339, 339, 340, 340, 345, 345, 363, 363, 372, 372, 386, 386, 400, 400, 443, 443], "q = (1/2, 0, 0)": [82, 87, 98, 107, 107, 114, 120, 120, 138, 142, 143, 150, 151, 158, 167, 167, 170, 178, 182, 184, 189, 191, 192, 192, 195, 203, 210, 225, 227, 232, 238, 238, 239, 242, 247, 252, 258, 259, 260, 269, 272, 275, 286, 291, 293, 297, 305, 309, 320, 322, 330, 335, 350, 352, 353, 355, 368, 372, 374, 376, 377, 383, 388, 397, 437, 451], "q = (0, 1/2, 1/2)": [86, 86, 100, 100, 111, 111, 122, 122, 140, 140, 146, 146, 160, 160, 164, 164, 170, 170, 184, 184, 198, 198, 203, 203, 208, 208, 218, 218, 226, 226, 232, 232, 253, 253, 256, 256, 263, 263, 271, 271, 278, 278, 286, 286, 310, 310, 310, 310, 323, 323, 324, 324, 337, 337, 349, 349, 364, 364, 376, 376, 383, 383, 394, 394, 447, 447], "q = (0, 1/2, 0)": [87, 87, 90, 90, 113, 113, 126, 126, 141, 141, 150, 150, 154, 154, 163, 163, 175, 175, 180, 180, 192, 192, 195, 195, 206, 206, 215, 215, 228, 228, 240, 240, 242, 242, 256, 256, 270, 270, 273, 273, 285, 285, 292, 292, 302, 302, 308, 308, 319, 319, 328, 328, 334, 334, 353, 353, 366, 366, 372, 372, 382, 382, 395, 395, 443, 443], "q = (1/2, 1/2, 0)": [91, 91, 99, 99, 110, 110, 113, 113, 139, 139, 143, 143, 149, 149, 167, 167, 173, 173, 181, 181, 193, 193, 206, 206, 212, 212, 216, 216, 227, 227, 232, 232, 238, 238, 247, 247, 263, 263, 271, 271, 275, 275, 291, 291, 299, 299, 316, 316, 328, 328, 337, 337, 341, 341, 348, 348, 361, 361, 369, 369, 384, 384, 402, 402, 444, 444]}, "dispersion_cm-1": {"(ζ, 0, 0)": {"ζ = 0": [0, 0, 0, 58, 90, 106, 122, 132, 135, 141, 143, 146, 156, 157, 169, 169, 171, 173, 177, 190, 197, 199, 200, 210, 211, 217, 218, 225, 227, 228, 234, 236, 251, 253, 254, 254, 261, 263, 264, 268, 272, 277, 281, 288, 299, 306, 310, 311, 316, 320, 326, 330, 338, 346, 347, 350, 358, 361, 373, 383, 385, 397, 397, 397, 427, 451], "ζ = 1/4*": [58, 62, 68, 86, 90, 97, 127, 134, 140, 145, 146, 150, 155, 157, 162, 162, 169, 176, 177, 178, 185, 194, 201, 205, 211, 215, 222, 225, 227, 234, 235, 237, 242, 246, 251, 253, 256, 258, 261, 268, 277, 278, 279, 289, 298, 302, 306, 309, 315, 318, 328, 339, 343, 345, 352, 355, 358, 371, 371, 379, 382, 391, 395, 397, 432, 451], "ζ = 1/2": [82, 87, 98, 107, 107, 114, 120, 120, 138, 142, 143, 150, 151, 158, 167, 167, 170, 178, 182, 184, 189, 191, 192, 192, 195, 203, 210, 225, 227, 232, 238, 238, 239, 242, 247, 252, 258, 259, 260, 269, 272, 275, 286, 291, 293, 297, 305, 309, 320, 322, 330, 335, 350, 352, 353, 355, 368, 372, 374, 376, 377, 383, 388, 397, 437, 451]}, "(0, ζ, 0)": {"ζ = 0": [0, 0, 0, 58, 90, 106, 122, 132, 135, 141, 143, 146, 156, 157, 169, 169, 171, 173, 177, 190, 197, 199, 200, 210, 211, 217, 218, 225, 227, 228, 234, 236, 251, 253, 254, 254, 261, 263, 264, 268, 272, 277, 281, 288, 299, 306, 310, 311, 316, 320, 326, 330, 338, 346, 347, 350, 358, 361, 373, 383, 385, 397, 397, 397, 427, 451], "ζ = 1/4*": [53, 60, 68, 85, 91, 113, 116, 136, 137, 138, 144, 148, 156, 157, 168, 169, 171, 173, 177, 184, 194, 196, 200, 205, 208, 212, 213, 222, 227, 231, 232, 240, 247, 249, 256, 256, 264, 269, 272, 272, 276, 276, 283, 295, 301, 306, 308, 309, 316, 317, 324, 333, 334, 342, 350, 357, 357, 360, 373, 379, 388, 389, 393, 398, 432, 450], "ζ = 1/2": [87, 87, 90, 90, 113, 113, 126, 126, 141, 141, 150, 150, 154, 154, 163, 163, 175, 175, 180, 180, 192, 192, 195, 195, 206, 206, 215, 215, 228, 228, 240, 240, 242, 242, 256, 256, 270, 270, 273, 273, 285, 285, 292, 292, 302, 302, 308, 308, 319, 319, 328, 328, 334, 334, 353, 353, 366, 366, 372, 372, 382, 382, 395, 395, 443, 443]}, "(0, 0, ζ)": {"ζ = 0": [0, 0, 0, 58, 90, 106, 122, 132, 135, 141, 143, 146, 156, 157, 169, 169, 171, 173, 177, 190, 197, 199, 200, 210, 211, 217, 218, 225, 227, 228, 234, 236, 251, 253, 254, 254, 261, 263, 264, 268, 272, 277, 281, 288, 299, 306, 310, 311, 316, 320, 326, 330, 338, 346, 347, 350, 358, 361, 373, 383, 385, 397, 397, 397, 427, 451], "ζ = 1/4*": [40, 45, 65, 70, 95, 109, 116, 118, 129, 138, 141, 149, 155, 158, 165, 169, 170, 176, 186, 194, 197, 200, 203, 210, 215, 217, 223, 225, 229, 232, 237, 240, 247, 247, 251, 256, 258, 262, 266, 270, 273, 276, 281, 293, 294, 306, 311, 314, 319, 320, 328, 330, 337, 344, 349, 356, 357, 360, 369, 377, 387, 394, 400, 400, 432, 449], "ζ = 1/2": [71, 71, 85, 85, 96, 96, 111, 111, 130, 130, 146, 146, 157, 157, 166, 166, 170, 170, 195, 195, 199, 199, 208, 208, 218, 218, 231, 231, 233, 233, 238, 238, 244, 244, 252, 252, 260, 260, 267, 267, 275, 275, 287, 287, 302, 302, 312, 312, 322, 322, 328, 328, 339, 339, 356, 356, 360, 360, 366, 366, 390, 390, 401, 401, 443, 443]}}, "density_of_states": {"bin_width_cm-1": 25, "percent_of_modes": [0, 0, 1, 4, 5, 8, 9, 7, 8, 10, 10, 7, 7, 8, 7, 6, 1, 3, 0]}, "mean_frequency_cm-1": 247, "mean_frequency_by_element_cm-1": {"Fe": 246, "Al": 247}, "debye_temperature_of_the_mean_frequency_K": 474, "widest_gap_cm-1": 23, "branch_groups": [{"branches": 64, "range_cm-1": [0, 404], "kinetic_energy_percent": {"Al": 82, "Fe": 18}}, {"branches": 2, "range_cm-1": [427, 451], "kinetic_energy_percent": {"Al": 90, "Fe": 10}}], "zero_point_energy_meV_per_atom": 46.0, "vibrational_free_energy_meV_per_atom": {"50 K": 46, "100 K": 44, "200 K": 33, "298 K": 12, "600 K": -92, "1000 K": -288}, "vibrational_entropy_J_per_K_mol_atoms": {"50 K": 1.2, "100 K": 5.7, "200 K": 16.1, "298 K": 24.3, "600 K": 40.6, "1000 K": 53.1}, "isochoric_heat_capacity_J_per_K_mol_atoms": {"50 K": 3.2, "100 K": 10.6, "200 K": 19.0, "298 K": 21.9, "600 K": 24.1, "1000 K": 24.6}, "isochoric_specific_heat_at_298_K_J_per_g_K": 0.68, "mean_on_site_force_constant_N_per_m": {"Fe": 219, "Al": 113}, "rms_displacement_along_one_axis_at_298_K_Å": {"Fe": 0.063, "Al": 0.095}, "rms_displacement_along_one_axis_at_0_K_Å": {"Fe": 0.038, "Al": 0.056}, "rms_displacement_by_axis_at_298_K_Å": {"Fe": {"a": 0.066, "b": 0.062, "c": 0.062}, "Al": {"a": 0.098, "b": 0.096, "c": 0.092}}}, "structure": {"cell": {"a": 6.089, "b": 6.326, "c": 8.601, "beta": 95.08}, "sites": [["Fe", "4e", 0.263, 0.1173, 0.834], ["Al", "2a", 0, 0, 0], ["Al", "4e", 0.0755, 0.6928, 0.2247], ["Al", "4e", 0.2212, 0.1196, 0.5454], ["Al", "4e", 0.3906, 0.6875, 0.4941], ["Al", "4e", 0.4178, 0.0471, 0.2703]], "relaxed_in": "r²SCAN", "starting_structure": "a calculated one from the Materials Project"}, "ground_state": {"method": "r²SCAN", "program": "dft", "energy_above_hull_meV_per_atom": 35, "magnetic_order": "ferromagnetic", "kind_of_order_is_decided_in_this_method": false}, "notes_on_the_results": {"notes": ["The zone's boundary is listed only where a wave doubles the cell. The softest mode there has 91% of its kinetic energy on Al. Al moves furthest.", "The forces are those of its calculated ferromagnetic order at 0 K.", "The remaining notes are on the crystal's structure and ground state.", "The magnetic order is undecided, since the lowest states are too close to rank with confidence. DFT often gives a metal weak moments that the real one lacks, so this one's may not be real."]}, "run_times": {"this_property": ["r²SCAN single point, 159 runs (spin-polarised): from 46 s (22 atoms, 144 k-points) to 7.3 min (44 atoms, 72 k-points) on 16 vCPUs (AMD EPYC), summing to 13 h.", "phonopy, phonon spectrum and thermal properties from given force constants (22 atoms): 2 s on 4 vCPUs (Intel Xeon).", "phonopy, phonon density of states from given force constants (22 atoms): 1 s on 4 vCPUs (Intel Xeon).", "phonopy, phonon dispersion from given force constants (22 atoms): 1 s on 4 vCPUs (Intel Xeon).", "Together these used 204 vCPU-hours."]}}